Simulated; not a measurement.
{"formula": "K4OSe", "space_group": "P2_1/c", "property": "refractive index and optical absorption", "method": {"name": "r²SCAN+rVV10 by independent particles, moved to HSE06's gap, without excitons, local fields, phonons or spin–orbit coupling", "program": "dft", "known_error": "In our tests on 54 crystals with direct gaps over 1.2 eV, it missed the refractive index measured below the gap by 3% on average, while Abbe numbers were about a quarter too high, and absorption near the edge was often only half the measured."}, "notes": ["The onsets share the error of HSE06's gap. In our tests on 150 semiconductors to which it gave 1 to 4 eV, HSE06 missed the measured gap by 0.3 eV on average, and was up to about 1 eV too narrow in ionic ones.", "The remaining notes are on the crystal's structure and ground state.", "The gap in r²SCAN+rVV10 is typically 20 to 30% too narrow, by our tests."], "structure": {"cell": {"a": 7.189, "b": 7.452, "c": 6.565, "beta": 91.6}, "sites": [["K", "4e", 0.141, 0.2175, 0.7226], ["K", "4e", 0.3201, 0.6223, 0.5547], ["O", "2a", 0, 0, 0], ["Se", "2d", 0.5, 0, 0.5]], "relaxed_in": "r²SCAN+rVV10", "starting_structure": "a calculated one from the Alexandria database"}, "values": {"refractive_index_at_long_wavelengths": 1.78, "electronic_permittivity": 3.18, "refractive_index_at_589_nm": 1.87, "refractive_index_at_589_nm_by_polarisation": {"along b": 1.85, "at 38° from c": 1.88, "at 37° from a": 1.89}, "birefringence_at_long_wavelengths": 0.032, "birefringence_at_589_nm": 0.044, "abbe_number": null, "onset_of_direct_absorption_at_1_per_μm_eV": 2.65, "onset_above_band_gap_eV": 0.23, "onset_of_direct_absorption_at_10_per_μm_eV": 3.78, "direct_absorption_at_589_nm_per_μm": 0, "efficiency_of_an_ideal_solar_cell_0.5_μm_thick_by_direct_absorption_percent": 9.0}, "ground_state": {"method": "r²SCAN+rVV10", "program": "dft", "energy_above_hull_meV_per_atom": 72, "magnetic_order": "none"}, "notes_on_the_results": {"notes": ["Every transition is moved up by 0.87 eV, which makes the least direct gap 2.42 eV, as in HSE06. That is also its band gap.", "The transition across r²SCAN+rVV10's least direct gap, at Γ, is forbidden or nearly so: its Kane energy 2|p|²/m is under 0.01 eV. The first transition at that point whose mean Kane energy is 1 eV or more lies 2.79 eV higher.", "Some polarisation reaches 1 per μm at 2.56 eV, and at 2.69 eV all of them do, a spread of 0.13 eV. The first polarisation lies at 29° from a and the last along b, 90° apart.", "Up to 9 eV, the mean ε₂, smoothed by 0.1 eV, has a peak of 4.7 at 6.2 eV.", "The mean index rises by 0.1105 from 656 to 486 nm, for an Abbe number of 7.9, which doesn't count, since the crystal absorbs at or near those wavelengths.", "Sunlight (AM1.5G) offers 7.2 mA/cm² above the band gap of 2.42 eV, of which a film 500 nm thick on a mirror, with no reflection at its front, absorbs 4.6. With only the radiative loss of a perfect absorber with that gap, a film's efficiency would be 9.0%."]}, "run_times": {"this_property": ["HSE06 single point with band energies (12 atoms, 36 k-points, bands at 6 k-points): 18 s on 16 vCPUs (AMD EPYC).", "r²SCAN+rVV10 single point with independent-particle optics (12 atoms, 54 k-points, 121 bands, k·p interpolation between the k-points): 75 s on 4 vCPUs (Intel Xeon).", "r²SCAN+rVV10 single point with independent-particle optics (12 atoms, 54 k-points, 1 k-point for the optics, 23 empty bands): 39 s on 4 vCPUs (Intel Xeon).", "Together these used 12 vCPU-minutes."]}}